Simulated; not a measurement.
{"formula": "Ca2Ni4AlSi3", "space_group": "P-4m2", "property": "relaxed structure and formation energy", "method": {"name": "r²SCAN", "program": "dft", "known_error": "On alloys and other crystals with few anions or none in our tests, it missed measured formation enthalpies by 0.05 eV per atom and volumes by 1.5% on average. Its competing phases and elements may have used any of our builds. Put on one zero, their energies agreed within 0.13 meV per atom in nine of ten, but about one magnetic run in fifty ended in another state."}, "notes": ["A learned potential took the relaxation's first steps, and DFT finished it. No distortion of lower symmetry was looked for, except any that an order of spins or orbitals brings, so the crystal may be unstable against one.", "The hull is built from a list of measured and predicted phases of these elements, in the same method. Most of those were relaxed by a learned potential and then loosely by DFT, which in a few left the potential's cell as it was.", "In our tests the cohesive energies of 22 transition metals missed by 0.4 eV per atom on average, and a compound carries its elements' errors in proportion.", "The states at the Fermi level are averaged over about 0.1 eV.", "A label such as Ni1 counts that element's sites, in the structure's order.", "The formation energy is relative to fcc Ca, ferromagnetic fcc Ni, fcc Al and diamond Si.", "Our list of phases has no other structure of this formula, so none was compared."], "values": {"formation_energy_eV_per_atom": -0.605, "energy_above_hull_meV_per_atom": 36, "cohesive_energy_eV_per_atom": 4.64, "band_gap_eV": 0.0, "states_at_fermi_level_per_eV_per_atom": 0.59, "unenhanced_sommerfeld_coefficient_mJ_per_K2_per_mol_of_atoms": 1.39, "density_g_per_cm3": 4.63, "volume_Å3_per_atom": 15.27, "magnetic_order": "none", "dimensions_of_bonding": 3, "is_polar": false, "nearest_neighbours_Å": {"Ni–Si": 2.31, "Ni–Al": 2.39, "Ca–Ni": 3.03}, "neighbours": {"Ca": "8 Ni (4 at 3.03 and 4 at 3.09 Å), 6 Si (4 at 3.06 and 2 at 3.16 Å) and 2 Al at 3.16 Å [1 more Si at 3.54 Å]", "Ni1 and Ni2": "4 Si at 2.31 Å, 4 Ni at 2.81 Å and 4 Ca at 3.09 Å", "Ni3": "3 Si (1 at 2.34 and 2 at 2.39 Å), 2 Al at 2.39 Å and 4 Ca at 3.03 Å", "Al": "4 Ni at 2.39 Å, 4 Si at 2.81 Å and 4 Ca at 3.16 Å [distorted cuboctahedron]", "Si1": "4 Ni at 2.39 Å, 4 Al at 2.81 Å and 4 Ca at 3.16 Å [distorted cuboctahedron]", "Si2": "5 Ni (4 at 2.31 and 1 at 2.34 Å) and 4 Ca at 3.06 Å [1 more Ca at 3.54 Å]"}, "shortest_distances_of_other_pairs_Å": {"Si–Si": 3.66, "Ca–Ca": 3.98, "Al–Al": 3.98}, "lowest_mixture_of_other_formulas": [{"formula": "CaNi2Si2", "space_group": "I4/mmm", "share_of_atoms": 0.5, "formation_energy_eV_per_atom": -0.653, "structure_is_from": "the Materials Project"}, {"formula": "CaNiSi", "space_group": "P2_1/c", "share_of_atoms": 0.3, "formation_energy_eV_per_atom": -0.596, "structure_is_by_analogy": true}, {"formula": "NiAl", "space_group": "Pm-3m", "share_of_atoms": 0.2, "formation_energy_eV_per_atom": -0.676, "structure_is_from": "the Materials Project"}], "energy_above_that_mixture_meV_per_atom": 36}, "structure": {"cell": {"a": 3.976, "c": 9.658}, "sites": [["Ca", "2g", 0, 0.5, 0.2453], ["Ni", "1a", 0, 0, 0], ["Ni", "1b", 0.5, 0.5, 0], ["Ni", "2g", 0, 0.5, 0.6366], ["Al", "1c", 0.5, 0.5, 0.5], ["Si", "1d", 0, 0, 0.5], ["Si", "2g", 0, 0.5, 0.8786]], "relaxed_in": "r²SCAN", "before_relaxation": {"source": "a calculated one from the Alexandria database", "space_group": "P-4m2", "cell": {"a": 3.979, "c": 9.85}, "sites": [["Ca", "2g", 0, 0.5, 0.2456], ["Ni", "1a", 0, 0, 0], ["Ni", "1b", 0.5, 0.5, 0], ["Ni", "2g", 0, 0.5, 0.6374], ["Al", "1c", 0.5, 0.5, 0.5], ["Si", "1d", 0, 0, 0.5], ["Si", "2g", 0, 0.5, 0.8766]]}}, "notes_on_the_results": {"notes": ["No lower state came from starting with parallel or opposed spins."]}, "run_times": {"relaxation_and_ground_state": ["The learned potential PET-OMat, first guess at the structure, which DFT may not use (10 atoms): 9 s on 4 vCPUs (Intel Xeon).", "r²SCAN single point, 9 runs: from 15 s (10 atoms, 64 k-points, spin-polarised) to 58 s (20 atoms, 100 k-points, spin-polarised, light settings) on 4 vCPUs (Intel Xeon), summing to 4.2 min.", "r²SCAN single point, 2 runs (20 atoms, spin-polarised, light settings): 20 s (128 k-points) and 33 s (100 k-points) on 16 vCPUs.", "r²SCAN relaxation (10 atoms, 256 k-points, 5 steps): 25 s on 4 vCPUs (Intel Xeon).", "r²SCAN single point with band energies (10 atoms, 294 k-points, bands at 156 k-points): 14 s on 16 vCPUs (Intel Xeon).", "Together these used 37 vCPU-minutes."]}}